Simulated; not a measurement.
{"formula": "Li2AgAl", "space_group": "F-43m", "property": "plasma frequency and Fermi velocity", "method": {"name": "r²SCAN", "program": "The DFT code and BoltzTraP2 26.3.1", "known_error": "In our tests on 28 metals, its plasma frequencies missed the measured ones by 13% in the median and were mostly too high, most of all in the magnets Fe and FeSn, at 1.7 and 2.6 times the measured."}, "notes": ["BoltzTraP2 interpolated the bands from 120 irreducible k-points. The sums over the Fermi surface are at 300 K, without spin–orbit coupling. The plasma frequency is Drude's, unscreened. All electrons are taken to have one mean free path λ, which isn't calculated. Correlations that make electrons heavier are left out."], "values": {"plasma_frequency_eV": 7.81, "rms_fermi_velocity_1e5_m_per_s": 10.8, "resistivity_times_mean_free_path_1e-16_ohm_m2": 8.88}, "structure": {"cell": {"a": 6.272}, "sites": [["Li", "4a", 0, 0, 0], ["Li", "4c", 0.25, 0.25, 0.25], ["Ag", "4b", 0.5, 0.5, 0.5], ["Al", "4d", 0.75, 0.75, 0.75]], "relaxed_in": "r²SCAN", "starting_structure": "a measured one from the Crystallography Open Database"}, "ground_state": {"method": "r²SCAN", "program": "dft", "energy_above_hull_meV_per_atom": 0, "magnetic_order": "none"}, "run_times": {"this_property": ["r²SCAN single point with band energies, 3 runs (4 atoms, 9×9×9 k-mesh): from 4 s (bands at 120 k-points) to 9 s (bands at 320 k-points) on 4 vCPUs (AMD EPYC), summing to 18 s.", "BoltzTraP2, band interpolation and Boltzmann transport, 2 runs (4 atoms, 3 bands): 7 s (56 irreducible k-points) and 7 s (120 irreducible k-points) on 4 vCPUs (AMD EPYC).", "Together these used 2.1 vCPU-minutes."]}}